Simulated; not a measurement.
{"formula": "Ti2Pt2SnSi", "space_group": "Pm", "property": "point defect", "of": {"defect": "N on Si's site", "site": ["Si", "1a", 0.2455, 0, 0.243]}, "method": {"name": "r²SCAN supercell at one k-point, searched from several starting structures in PBEsol, corrected for its size, and set against HSE06's band edges", "program": "VASP 6.6.1, with our DFT code for the band edges and the permittivity, our DFT code for the search for higher spins, and pydefect 0.10.1 for the correction"}, "notes": ["N₂ is taken as no richer than at 1000 K and 1 bar, and all else is at 0 K.", "The remaining notes are on the crystal's structure and ground state.", "In an intermetallic compound, boride, carbide or silicide of a transition metal, the gap in r²SCAN can be too wide as well as too narrow.", "With spin–orbit coupling a gap in r²SCAN is usually too narrow, so it needn't be nearer the real one than the gap without."], "caution": "Some of these results are doubtful; see the notes after them.", "structure": {"cell": {"a": 10.441, "b": 4.257, "c": 10.469, "beta": 109.44}, "sites": [["Ti", "1a", 0, 0, 0], ["Ti", "1a", 0.2426, 0, 0.7536], ["Ti", "1a", 0.4903, 0, 0.4848], ["Ti", "1a", 0.751, 0, 0.2467], ["Ti", "1b", 0.1201, 0.5, 0.3632], ["Ti", "1b", 0.3687, 0.5, 0.1199], ["Ti", "1b", 0.627, 0.5, 0.8765], ["Ti", "1b", 0.8658, 0.5, 0.6202], ["Pt", "1a", 0.239, 0, 0.9987], ["Pt", "1a", 0.4962, 0, 0.7466], ["Pt", "1a", 0.7326, 0, 0.4838], ["Pt", "1a", 0.9999, 0, 0.2391], ["Pt", "1b", 0.1178, 0.5, 0.6361], ["Pt", "1b", 0.3673, 0.5, 0.357], ["Pt", "1b", 0.635, 0.5, 0.1321], ["Pt", "1b", 0.882, 0.5, 0.8826], ["Sn", "1a", 0.4977, 0, -0.0001], ["Sn", "1a", 0.7478, 0, 0.7452], ["Sn", "1a", 0.9951, 0, 0.4955], ["Sn", "1b", 0.3669, 0.5, 0.6165], ["Si", "1a", 0.2455, 0, 0.243], ["Si", "1b", 0.1203, 0.5, 0.8757], ["Si", "1b", 0.619, 0.5, 0.3671], ["Si", "1b", 0.875, 0.5, 0.1223]], "relaxed_in": "r²SCAN", "starting_structure": "a calculated one from the Open Quantum Materials Database"}, "values": {"host_band_gap_eV": 1.43, "stable_charges": null, "transition_levels": [{"charges": "+1/-1", "above_valence_band_eV": null, "below_conduction_band_eV": null}, {"charges": "-1/-2", "above_valence_band_eV": 0.74, "below_conduction_band_eV": 0.7}, {"charges": "-2/-3", "above_valence_band_eV": 0.95, "below_conduction_band_eV": 0.48}], "formation_energy_with_fermi_level_at_valence_band_top_eV": {"+1": 5.77, "-1": 6.11, "-2": 6.85, "-3": 7.8}, "formation_energy_with_fermi_level_in_mid_gap_eV": 5.39, "growth_for_these_energies": {"favours_the_defect": "most", "chemical_potentials_from_elements_at_0_K_eV": {"N": -2.29, "Si": -0.84}, "in_equilibrium_with": ["the phases into which the crystal would decompose, in its place", "solid TiPtSi from the Materials Project", "solid TiN from the Materials Project", "solid TiPt₅Si (structure by analogy)"]}, "unpaired_electrons": {"+1": 0, "-1": null, "-2": 1, "-3": null}, "capture_of_a_carrier": {"charge_before": -2, "captures": "hole", "zero_phonon_line_eV": 0.74, "relaxation_energy_eV": 0.1, "mean_phonon_energy_meV": 30, "huang_rhys_factor": null, "classical_barrier_to_nonradiative_capture_eV": null, "emission_peak_if_radiative_eV": 0.63, "emission_width_at_300_K_eV": 0.18}}, "ground_state": {"method": "r²SCAN", "program": "our DFT code", "energy_above_hull_meV_per_atom": 27, "magnetic_order": "none"}, "notes_on_the_results": {"notes": ["Charges from +1 to −3 were calculated, in a supercell of 72 atoms whose images lie 10.4 Å apart. There, at one mean-value k-point, away from Γ, VASP relaxed 25 defect structures with PBEsol, and then, with r²SCAN, the best at each charge that the defect held. A relaxation stops, often at its first step in the second functional, once it is predicted to gain under 4 meV more in the first or 8 meV in the second, and that gain is counted. One that runs out of steps may have up to 50 meV left. The size correction (after Kumagai and Oba) uses a static permittivity of 23. Of three sites it is on the one that is lowest at a charge of +1, by 0.06 and 0.09 eV in PBEsol. Its other charges were started only there, and on another site its levels may differ. Of the four sites that Si has, only three were calculated.", "Aligned by the mean electrostatic potential, HSE06's valence-band top lies 0.21 eV below r²SCAN's, and its conduction-band bottom 0.22 eV above r²SCAN's, whose gap is 1.00 eV with the supercell's settings. These values leave out spin–orbit coupling, which narrows the ground state's gap by 0.12 eV. Unless it is said below, a deep level stays put while those edges move, so its depth changes by that edge's shift.", "At a charge of +1, it has 4 Pt at 2.51 to 2.61 Å and 6 Ti at 2.90 to 2.98 Å, where Si had 4 Pt at 2.54 to 2.56 Å and 6 Ti at 2.94 to 2.99 Å. At a charge of −1, it has 3 Ti at 1.87 to 2.43 Å and 2 Pt at 2.23 to 2.70 Å, where Si had 4 Pt at 2.54 to 2.56 Å and 6 Ti at 2.94 to 2.99 Å (of which 3 Ti are now 3.73 to 4.20 Å away and 2 Pt are now 3.00 to 3.96 Å away), and lies 1.4 Å off the site, and one Ti atom has moved 0.9 Å towards the defect's site. At a charge of −2, with one unpaired electron and 75% of the atoms' spin on four Ti, it has 3 Ti at 1.87 to 2.42 Å and 2 Pt at 2.23 to 2.68 Å, where Si had 4 Pt at 2.54 to 2.56 Å and 6 Ti at 2.94 to 2.99 Å (of which 3 Ti are now 3.73 to 4.16 Å away and 2 Pt are now 3.09 to 3.99 Å away), and lies 1.4 Å off the site, and one Ti atom has moved 0.9 Å towards the defect's site. At a charge of −3, with two unpaired electrons and 84% of the atoms' spin on seven Ti, it has 3 Ti at 1.85 to 2.12 Å and 1 Pt at 2.19 Å, where Si had 4 Pt at 2.54 to 2.56 Å and 6 Ti at 2.94 to 2.99 Å (of which 3 Ti are now 3.76 to 4.17 Å away and 3 Pt are now 3.00 to 4.07 Å away), and lies 1.5 Å off the site, and one Ti atom has moved 1.0 Å towards the defect's site.", "These energies put the crystal 27 meV per atom above its competing phases of other formulas, which is within the functional's error, so it is taken as level with them, which narrows the chemical potentials' range or fixes them.", "Where a closed shell's last filled and first empty orbitals lay close in energy and were at least partly localised, our DFT code relaxed it in r²SCAN both without spin and as a triplet. For the charge of −1, where they lay 0.34 eV apart, the triplet lies 0.24 eV higher than the closed shell once the spread carriers have moved with the band edges (0.03 eV higher before). So the spin at −1 is unsure in r²SCAN. For the charge of −3, where they lay 0.20 eV apart, the triplet was then relaxed in VASP too, and there it lies 0.10 eV lower than the closed shell, and so takes its place. So the spin at −3 is unsure in r²SCAN. No state with opposed spins and no net moment was sought.", "At a charge of −2 the defect can capture a hole from the valence-band top, which frees 0.74 eV. The atoms then move, by 1.5 amu^½ Å in mass-weighted distance, and give 0.10 eV to phonons, so the emission peaks at 0.63 eV. By the forces that set off that motion, the phonons' mean energy is 30 meV. That makes the band 0.13 eV wide at half its height in the cold, and 0.18 eV at 300 K. The classical barrier to capture and the Huang–Rhys factor are too sensitive to the small forces that were left on the initial structure to be given. Any error in HSE06's gap passes into these energies. Stiff modes rule the phonons' mean energy, so a Huang–Rhys factor made from it would be a lower bound. In our tests in GaN, this method's emission peaks were 0.15 to 0.9 eV too low.", "The spin isn't settled, since with two unpaired electrons the charge of −1 lies only about 0.09 eV higher than with none.", "This method gives each carrier all of its band edge's move from r²SCAN to HSE06, or none of it, though a carrier may really take a part. Carriers in a wide orbital are given all of it, which raises the calculated state by 0.4 eV at a charge of 0, and may be too much. So the energy at a charge of 0 turns on that, and isn't settled. That leaves the list of stable charges and the level (+1/−1) unsettled.", "These numbers aren't settled, and are only for information. The charges that came out stable are +1, −1, −2 and −3. With the Fermi level at the valence-band top, the formation energy came out at 6.03 eV at a charge of 0. Counted from the valence-band top, the runs put the level (+1/−1) at 0.17 eV.", "The charge −2 is stable by only 0.11 eV, which is within this method's error, so it may not be stable at all. Each charge's spin was chosen at a k-point that splits degenerate levels, and in PBEsol unless another came close there or a triplet was run as above, so a higher one may be the true one. Only the nearest neighbours are listed, so longer bonds may be left out.", "The remaining notes are on the crystal's structure and ground state.", "The ground state's band edges weren't searched for again with spin–orbit coupling, so its gap with that may be too wide."], "on_the_method": {"known_error": "Twenty donors' levels were 0.15 eV from measured ones on average, but the seven deeper than 0.1 eV were 0.4 off and the worst 1.4; formation energies were 0.5 eV off for Schottky and Frenkel pairs, nearly all in halides, and a like calculation of neutral oxygen vacancies was 0.8 eV off."}}, "run_times": {"this_property": ["Our DFT code, r²SCAN single point (24 atoms, 24 k-points): 27 s on 4 vCPUs (AMD EPYC).", "Our DFT code, HSE06 single point with band energies (24 atoms, 48 k-points, bands at 1 k-point): 5.6 min on 32 vCPUs (Intel Xeon).", "Our DFT code, r²SCAN single point with band energies (24 atoms, 48 k-points, bands at 4 k-points): 14 s on 16 vCPUs (AMD EPYC).", "Our DFT code, r²SCAN DFPT Γ-point phonons, permittivity and Born charges with their ground state (24 atoms, 60 k-points, further k-points of its own for the field's response): 6.5 min on 16 vCPUs (AMD EPYC).", "pydefect, finite-size charge corrections, 33 runs: 2 to 5 s each on 4 vCPUs, summing to 78 s.", "Our DFT code, r²SCAN relaxation of a supercell's atoms, to compare its spins, 4 runs (72 atoms, 1 k-point): from 2.0 min (2 steps) to 14 min (spin-polarised, 8 steps) on 4 vCPUs (Intel Xeon), summing to 24 min.", "Its runs, timed or not, include those on the perfect crystal, and any on an element, but not those behind its hull of competing phases."]}}